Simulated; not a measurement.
{"formula": "MgF2", "space_group": "P4_2/mnm", "property": "relaxed structure and ground state", "method": {"name": "rVV10", "program": "VASP 6.6.1", "in_general": "The crystal is relaxed with density functional theory in VASP, a plane-wave PAW code, using rVV10, a nonlocal van der Waals functional, with spin. DFT starts from a learned potential's guess (PET-MAD or PET-OMat) where that lies near the starting structure, and from the starting structure too where the guess goes far. A few collinear magnetic orders are tried wherever a moment survives, and the relaxation keeps the starting symmetry unless such an order lowers it. All this is at 0 K, for perfectly ordered crystals, without zero-point energy, spin–orbit coupling or a Hubbard U. VASP gives the energies, forces and stresses, and our own optimiser moves the atoms and the cell, with the stress corrected for the finite cutoff."}, "structure": {"cell": {"a": 4.666, "c": 3.083}, "sites": [["Mg", "2a", 0, 0, 0], ["F", "4f", 0.3029, 0.3029, 0]], "relaxed_in": "rVV10", "starting_structure": "a measured one from the Crystallography Open Database", "before_relaxation": {"space_group": "P4_2/mnm", "cell": {"a": 4.625, "c": 3.052}, "sites": [["Mg", "2a", 0, 0, 0], ["F", "4f", 0.303, 0.303, 0]]}}, "values": {"volume_Å3_per_atom": 11.19, "density_g_per_cm3": 3.08, "formation_energy_eV_per_atom": -3.717, "band_gap_eV": 6.64, "least_direct_gap_eV": 6.64, "magnetic_order": "none"}, "measured": ["Measured at an unlisted temperature: a = 4.625 Å and c = 3.052 Å (Baur, Acta Crystallographica, 1956; COD 9007434). The relaxed volume is 2.8% larger. In the measured cell, the relaxed fractional coordinates put every atom within 0.01 Å of its measured place."], "notes_on_the_results": {"notes": ["Relaxed MgF₂: space group P4_2/mnm, 6 atoms in the primitive cell, 11.19 Å³ per atom, 3.08 g/cm³", "Neighbours: Mg has 6 F (2 at 2.00 and 4 at 2.02 Å) [MgF₆ octahedron, angles 80 to 100°]. F has 3 Mg (1 at 2.00 and 2 at 2.02 Å). The shortest Mg–Mg distance is 3.08 Å.", "Formation energy: −3.717 eV per atom, from hcp Mg (space group P6_3/mmc) and F₂ molecules.", "Magnetism: no moments survive from a start with parallel spins.", "Band gap (rVV10): 6.64 eV, direct, at Γ."]}, "run_times": {"this_calculation": ["VASP, rVV10 single point, 2 runs (6 atoms): 28 s (300 k-points) and 39 s (72 k-points, spin-polarised, light settings) on 16 vCPUs (AMD EPYC).", "The learned potential PET-OMat, finite-difference Hessian to precondition DFT's relaxation (6 atoms): 6 s on 4 vCPUs (Intel Xeon).", "VASP, rVV10 relaxation (6 atoms, 72 k-points, 3 steps): 39 s on 16 vCPUs (AMD EPYC).", "VASP, rVV10 single point with band energies (6 atoms, 128 k-points, bands at 111 k-points): 42 s on 16 vCPUs (AMD EPYC).", "Together these used 40 vCPU-minutes."]}}